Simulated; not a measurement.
{"formula": "LaInSn6", "space_group": "P4/mmm", "property": "Mössbauer parameters", "of": {"nucleus": "119Sn"}, "method": {"name": "r²SCAN", "program": "dft", "known_error": "In our tests its isomer shifts missed 27 measured ones by 0.12 mm/s on average, and its splittings were typically a quarter off, and too large for tin(II)."}, "notes": ["The parameters are for atoms at rest. Velocities are for the γ ray of 23.87 keV. The splitting has the sign of eQVzz, for the excited level's tabulated quadrupole moment Q of −132 mb (Stone, IAEA, INDC(NDS)-0833, 2021). A site's number counts its element's sites in the structure's order.", "The isomer shift is against CaSnO₃ or SnO₂, from the density at the nucleus by a straight line that is fitted to the measured shifts of 27 sites. How well it ranks similar crystals hasn't been tested.", "Spin–orbit coupling is left out, which can move the gradients at and beside In and Sn. In our tests it moved some heavy elements' by next to nothing, and Bi's in Bi₂Se₃ by over half.", "The remaining notes are on the crystal's structure and ground state.", "r²SCAN puts grey tin, the reference for Sn, about 0.1 eV per atom too far below white tin, the metal (against the real difference in Mehl et al., arXiv:2010.07168). So a metal's formation energy can be about 0.1 eV too high for each Sn atom, as our fit to measured intermetallics also finds, with a wide scatter. That changes its energy above the hull only where elemental Sn is a competing phase."], "structure": {"cell": {"a": 6.889, "c": 4.605}, "sites": [["La", "1a", 0, 0, 0], ["In", "1c", 0.5, 0.5, 0], ["Sn", "2f", 0, 0.5, 0], ["Sn", "4k", 0.2665, 0.2665, 0.5]], "relaxed_in": "r²SCAN", "starting_structure": "a calculated one from the Alexandria database"}, "values": {"sites": {"Sn1": {"isomer_shift_mm_per_s": 2.67, "quadrupole_splitting_mm_per_s": 1.81, "Vzz_1e21_V_per_m2": -21.8, "asymmetry": 0.19, "Vzz_axis": "at right angles to c (towards a neighbouring La)"}, "Sn2": {"isomer_shift_mm_per_s": 2.62, "quadrupole_splitting_mm_per_s": -0.77, "Vzz_1e21_V_per_m2": 8.57, "asymmetry": 0.72, "Vzz_axis": "at right angles to c"}}, "mean_isomer_shift_mm_per_s": 2.63}, "ground_state": {"method": "r²SCAN", "program": "dft", "energy_above_hull_meV_per_atom": 119, "magnetic_order": "none"}, "notes_on_the_results": {"notes": ["By Löwdin's projections, Sn1's valence shell holds 1.60 s and 2.40 p electrons, of which the p orbital along the axis of Vzz holds 0.96 electrons, and the two across it 0.72 each on average; Sn2's valence shell holds 1.57 s and 2.42 p electrons, of which the p orbital along the axis of Vzz holds 0.74 electrons, and the two across it 0.84 each on average. These counts move charge from anions to cations, so they compare only between sites with like neighbours, and to about 0.03 electron. In our tests such counts followed large changes of a gradient, but not always those of about 10%. In a few test crystals an s electron was worth about +3.6 mm/s of shift, and a p electron −0.4."]}, "run_times": {"this_property": ["r²SCAN single point with electric field gradients (8 atoms, 1,782 k-points): 16 s on 16 vCPUs (AMD EPYC).", "r²SCAN single point with electric field gradients (8 atoms, 882 k-points): 30 s on 4 vCPUs (AMD EPYC).", "r²SCAN single point (8 atoms, 400 k-points): 23 s on 4 vCPUs (AMD EPYC).", "Together these used 7.8 vCPU-minutes."]}}